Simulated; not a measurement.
{"formula": "Hf2FePdSb2", "space_group": "I-42d", "property": "Seebeck coefficient against doping and temperature", "of": {"carriers": "electrons"}, "method": {"name": "Boltzmann equation at a constant relaxation time, on HSE06's bands with spin–orbit coupling, as our own script fitted them to its levels and r²SCAN's", "program": "The DFT code and BoltzTraP2 26.3.1", "known_error": "In our tests on 16 doped crystals with gaps under 1 eV in r²SCAN, it missed 66 measured coefficients by 20 μV/K in the median, and nine in ten by under 70."}, "notes": ["BoltzTraP2 interpolated the bands from 166 k-points that symmetry leaves distinct, and misses further points near the edges by about 3 meV.", "In an intermetallic compound of a transition metal, HSE06 can make the gap far too wide.", "Each mass is that of one parabolic band with as many electrons and the same conductivity or Seebeck coefficient. Those are of the electrons alone, and count the undoped crystal's own among them.", "The values without an axis are for grains of all orientations side by side.", "While one sign of carrier conducts, the coefficient depends on how the relaxation time changes with energy, and not on its length. The second set of values has scattering in proportion to the density of states, which in doped crystals missed measurements by more, nearly always falling short, and sometimes had the wrong sign.", "Doping only moves the Fermi level in the static crystal's bands, which is crude at 10²¹ per cm³. Phonon drag and polarons are left out, and whether the crystal can be so doped or so heated isn't calculated."], "caution": "Some of these results are doubtful; see the notes after them.", "structure": {"cell": {"a": 6.207, "c": 12.28}, "sites": [["Hf", "8d", 0.2379, 0.25, 0.125], ["Fe", "4a", 0, 0, 0], ["Pd", "4b", 0, 0, 0.5], ["Sb", "8d", 0.7655, 0.25, 0.125]], "relaxed_in": "r²SCAN", "starting_structure": "a calculated one from the Open Quantum Materials Database"}, "values": {"net_doping_per_cm3": [1e+18, 1e+19, 1e+20, 1e+21], "seebeck_coefficient_microvolt_per_K": {"300 K": [-524, -328, -149, -54], "600 K": [-628, -430, -241, -105], "900 K": [-660, -500, -307, -148]}, "seebeck_coefficient_with_scattering_by_density_of_states_microvolt_per_K": {"300 K": [-470, -275, -103, -16], "600 K": [-561, -364, -175, -47], "900 K": [-606, -421, -229, -79]}, "seebeck_coefficient_by_axis_microvolt_per_K": {"a": {"300 K": [-528, -331, -150, -53], "600 K": [-628, -431, -241, -104], "900 K": [-656, -499, -306, -147]}, "c": {"300 K": [-514, -318, -145, -54], "600 K": [-626, -428, -241, -111], "900 K": [-674, -502, -310, -152]}}, "conductivity_over_relaxation_time_1e18_per_ohm_m_s": {"300 K": [0.031, 0.31, 2.9, 23], "600 K": [0.028, 0.27, 2.7, 23], "900 K": [0.027, 0.25, 2.5, 23]}, "conductivity_over_relaxation_time_by_axis_1e18_per_ohm_m_s": {"a": {"300 K": [0.035, 0.35, 3.4, 27], "600 K": [0.032, 0.32, 3.1, 26], "900 K": [0.031, 0.29, 2.8, 26]}, "c": {"300 K": [0.023, 0.23, 2.0, 16], "600 K": [0.019, 0.19, 1.9, 16], "900 K": [0.019, 0.18, 1.8, 16]}}, "undoped_seebeck_coefficient_microvolt_per_K": {"600 K": -214, "900 K": -161}, "undoped_seebeck_coefficient_with_scattering_by_density_of_states_microvolt_per_K": {"600 K": -568, "900 K": -487}, "undoped_seebeck_coefficient_by_axis_microvolt_per_K": {"a": {"600 K": -167, "900 K": -119}, "c": {"600 K": -389, "900 K": -325}}, "undoped_conductivity_over_relaxation_time_1e18_per_ohm_m_s": {"600 K": 7.4e-05, "900 K": 0.0076}, "undoped_conductivity_over_relaxation_time_by_axis_1e18_per_ohm_m_s": {"a": {"600 K": 8.8e-05, "900 K": 0.0091}, "c": {"600 K": 4.7e-05, "900 K": 0.0047}}, "undoped_carriers_of_each_sign_per_cm3": {"600 K": 1700000000000000.0, "900 K": 1.9e+17}, "fermi_level_above_the_conduction_band_bottom_eV": {"300 K": [-0.09, -0.03, 0.05, 0.23], "600 K": [-0.25, -0.13, 0.0, 0.21], "900 K": [-0.42, -0.25, -0.06, 0.19]}, "conductivity_mass_in_electron_masses": {"300 K": [0.91, 0.91, 0.96, 1.2], "600 K": [1.0, 1.0, 1.1, 1.2], "900 K": [1.1, 1.1, 1.1, 1.2]}, "seebeck_mass_in_electron_masses": {"300 K": [1.3, 1.3, 1.3, 1.8], "600 K": [1.4, 1.4, 1.5, 1.9], "900 K": [1.6, 1.6, 1.7, 2.0]}, "highest_power_factor_over_relaxation_time_1e10_W_per_m_K2_s": {"300 K": 6.6, "600 K": 25, "900 K": 50}, "doping_at_that_power_factor_per_cm3": {"300 K": 1e+21, "600 K": 1e+21, "900 K": 1e+21}, "seebeck_coefficient_at_that_power_factor_microvolt_per_K": {"300 K": -54, "600 K": -105, "900 K": -148}, "with_a_coefficient_of_at_least_100_microvolt_per_K": {"highest_power_factor_over_relaxation_time_1e10_W_per_m_K2_s": {"300 K": 6.6}, "doping_at_that_power_factor_per_cm3": {"300 K": 1e+20}, "seebeck_coefficient_at_that_power_factor_microvolt_per_K": {"300 K": -130}}, "gap_of_these_bands_eV": 1.2}, "ground_state": {"method": "r²SCAN", "program": "dft", "energy_above_hull_meV_per_atom": 0, "magnetic_order": "none"}, "notes_on_the_results": {"notes": ["The bands are r²SCAN's, corrected by a fit to HSE06's own levels at 47 k-points. Near the edges the fit misses a point that is left out of it by about 14 meV, on average.", "The bands have a gap of 1.20 eV, against a gap of 0.96 eV in r²SCAN with spin–orbit coupling.", "Within 0.3 eV of their bottom, the conduction bands have minima at a point near k = (0, 0, 0.81) (2 valleys). Here k is in the reciprocal axes of the conventional cell. Near the valence band's top the fit misses one of HSE06's own levels by 34 meV. Valleys with a barrier of under 15 meV between them count as one.", "The undoped crystal's own electrons and holes change the coefficient by 10 μV/K or more up to 10¹⁸ per cm³ at 900 K, and the second set's often at heavier doping and lower temperature too. Those values hang on the gap, and on giving electrons and holes the same relaxation time.", "The undoped values hang on the gap, and the coefficient above all on the assumption that electrons and holes have the same relaxation time. At 600 K they hold only for a perfect crystal, since a real one's defects can outnumber so few carriers. At 600 K the coefficient can be tens of μV/K off, since the sums count no state over 18 kT from the Fermi level. At 300 K the gap is too wide for the sums to give them.", "The highest power factor is sought among the dopings of 10¹⁷ to 10²¹ per cm³ that give the coefficient the carriers' own sign, and leave the Fermi level within 0.5 eV of the gap. At 300, 600 and 900 K it is still rising at one of those limits. At 300 K its coefficient is under 100 μV/K in size, so the carriers' own conduction of heat would leave a poor thermoelectric.", "The remaining notes are on the crystal's structure and ground state.", "Without spin–orbit coupling, a narrow gap in r²SCAN of a compound of Sb, Te, Hg or Tl can be too wide as well as too narrow."]}, "run_times": {"this_property": ["r²SCAN+SOC single point with band energies, 6 runs (12 atoms, 36 k-points): from 37 s (bands at 7 k-points) to 1.9 min (bands at 57 k-points) on 16 vCPUs (Intel Xeon), summing to 6.7 min.", "r²SCAN+SOC single point with band energies (12 atoms, 36 k-points, bands at 5 k-points): 75 s on 4 vCPUs (Intel Xeon).", "Gaussian-process model of a hybrid's correction to the bands, 4 runs: 1 to 4 s each on 4 vCPUs (Intel Xeon), summing to 9 s.", "HSE06+SOC single point with band energies, 6 runs (12 atoms, 16 k-points, light settings): from 2.3 min to 4.0 min (both of those: bands at 6 k-points) on 32 vCPUs (Intel Xeon), summing to 18 min.", "BoltzTraP2, band interpolation and Boltzmann transport (12 atoms, 28 bands, 166 irreducible k-points): 8 s on 4 vCPUs (Intel Xeon).", "BoltzTraP2, band interpolation and search for valleys (12 atoms, 28 bands, 166 irreducible k-points): 3 s on 4 vCPUs (Intel Xeon).", "Together these used 12 vCPU-hours."]}}